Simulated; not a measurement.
{"formula": "Yb5Rh4Ge10", "space_group": "P4/mbm", "property": "a calculation that gave no result", "of": {"calculation": "a calculation of field gradients", "settings": {"element": "Ge", "spin_orbit": false}}, "method": {"name": "a calculation of field gradients, for the crystal as relaxed in r²SCAN", "program": "dft"}, "notes": ["The remaining notes are on the crystal's structure and ground state.", "r²SCAN binds trivalent Yb too weakly, by about 0.6 eV for each Yb atom beyond its usual error, and divalent YbCl₂ by 0.4, in our tests against measurement. It also puts Yb's filled 4f levels too high, which narrows the gap of a compound of divalent Yb or closes it."], "caution": "The crystal's structure or ground state is in some doubt; see the notes after the results.", "structure": {"cell": {"a": 12.938, "c": 4.302}, "sites": [["Yb", "2a", 0, 0, 0], ["Yb", "4h", 0.1137, 0.6137, 0.5], ["Yb", "4h", 0.3256, 0.8256, 0.5], ["Rh", "8i", 0.0207, 0.2452, 0], ["Ge", "4g", 0.4327, 0.9327, 0], ["Ge", "8i", 0.1625, 0.8, 0], ["Ge", "8j", 0.0035, 0.1578, 0.5]], "relaxed_in": "r²SCAN", "starting_structure": "a calculated one from the Materials Project"}, "ground_state": {"method": "r²SCAN", "program": "dft", "energy_above_hull_meV_per_atom": 6, "magnetic_order": "antiferromagnetic", "kind_of_order_is_decided_in_this_method": false}, "notes_on_the_results": {"notes": ["The electrons settled in another state when they were calculated again.", "The remaining notes are on the crystal's structure and ground state.", "The magnetic order is undecided, since the lowest states are too close to rank with confidence. DFT often gives a metal weak moments that the real one lacks, so this one's may not be real.", "Spin–orbit coupling takes the ground state's density of states at the Fermi level from 1.13 to 1.70 per eV per atom. So large a change may come from a sharp peak, and is then unreliable.", "Spin–orbit coupling takes the ground state's largest spin moment from 0.34 to 0.20 μB."]}, "run_times": {"this_calculation": ["r²SCAN single point with electric field gradients, with its SCF unconverged, 3 runs (38 atoms, 144 k-points, spin-polarised): 65 min to 2.5 h each on 16 vCPUs (Intel Xeon), summing to 5.2 h.", "r²SCAN single point with electric field gradients (38 atoms, 144 k-points, spin-polarised): 99 min on 32 vCPUs (Intel Xeon).", "r²SCAN single point with electric field gradients (38 atoms, 144 k-points, spin-polarised): 94 min on 16 vCPUs (Intel Xeon).", "Together these used 161 vCPU-hours."]}}